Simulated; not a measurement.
{"formula": "Ti4Ni15Pd", "space_group": "P4/mmm", "property": "Bader charges", "method": {"name": "r²SCAN, with Bader's analysis of the density", "program": "our DFT code", "known_error": "In our tests on over 100 crystals, our DFT code's and VASP's mean charges of an element differed by 0.01 e in the median, and by about 0.3 e at most, in perchlorates, where our DFT code's match a calculation with all the electrons."}, "notes": ["Sites are numbered by element in the order of the structure's list, and are given only where an element's atoms differ by 0.05 e or more.", "A Bader charge is not an oxidation state: in a salt it's usually smaller, and in an alloy it also counts how the atoms share the space.", "Our own script averages the atoms' charges, and gives any maximum of the density on a bond between two like atoms of a non-metal or metalloid to those atoms.", "Electrons between the atoms, as in an electride, count as an atom's unless the density has a maximum there.", "The remaining notes are on the crystal's structure and ground state.", "r²SCAN can give a metal moments that are too large, or that the real one lacks, and can choose the wrong order."], "caution": "The crystal's structure or ground state is in some doubt; see the notes after the results.", "structure": {"cell": {"a": 3.574, "c": 17.93}, "sites": [["Ti", "2g", 0, 0, 0.1996], ["Ti", "2g", 0, 0, 0.4002], ["Ni", "1c", 0.5, 0.5, 0], ["Ni", "2e", 0, 0.5, 0.5], ["Ni", "2h", 0.5, 0.5, 0.2027], ["Ni", "2h", 0.5, 0.5, 0.4009], ["Ni", "4i", 0, 0.5, 0.1033], ["Ni", "4i", 0, 0.5, 0.3017], ["Pd", "1a", 0, 0, 0]], "relaxed_in": "r²SCAN", "starting_structure": "a calculated one from the Alexandria database"}, "values": {"mean_charges_e": {"Ti": 1.45, "Ni": -0.36, "Pd": -0.39}, "charges_of_unlike_sites_e": {"Ni1": 0.12, "Ni2": -0.48, "Ni3": -0.45, "Ni4": -0.48, "Ni5": -0.21, "Ni6": -0.47}, "mean_basin_volumes_Å3": {"Ti": 8.8, "Ni": 11.9, "Pd": 14.7}}, "ground_state": {"method": "r²SCAN", "program": "our DFT code", "energy_above_hull_meV_per_atom": 44, "magnetic_order": "ferromagnetic", "kind_of_order_is_decided_in_this_method": false}, "notes_on_the_results": {"notes": ["The remaining notes are on the crystal's structure and ground state.", "The magnetic order is undecided, since the lowest states are too close to rank with confidence."]}, "run_times": {"this_property": ["Our DFT code, r²SCAN single point with Bader charges (20 atoms, 1,024 k-points, spin-polarised): 3.2 min on 16 vCPUs (Intel Xeon)."]}}